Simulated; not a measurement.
{"formula": "ZrPd3", "space_group": "Pm-3m", "property": "plasma frequency and Fermi velocity", "method": {"name": "r²SCAN", "program": "The DFT code and BoltzTraP2 26.3.1", "known_error": "In our tests on 28 metals, its plasma frequencies missed the measured ones by 13% in the median and were mostly too high, most of all in the magnets Fe and FeSn, at 1.7 and 2.6 times the measured."}, "notes": ["BoltzTraP2 interpolated the bands from 140 irreducible k-points. The sums over the Fermi surface are at 300 K, without spin–orbit coupling. The plasma frequency is Drude's, unscreened. All electrons are taken to have one mean free path λ, which isn't calculated. Correlations that make electrons heavier are left out."], "structure": {"cell": {"a": 3.998}, "sites": [["Zr", "1a", 0, 0, 0], ["Pd", "3c", 0, 0.5, 0.5]], "relaxed_in": "r²SCAN", "starting_structure": "a calculated one from the Materials Project"}, "values": {"plasma_frequency_eV": 2.62, "rms_fermi_velocity_1e5_m_per_s": 4.11, "resistivity_times_mean_free_path_1e-16_ohm_m2": 39.0}, "ground_state": {"method": "r²SCAN", "program": "dft", "energy_above_hull_meV_per_atom": 27, "magnetic_order": "none"}, "notes_on_the_results": {"notes": ["On their own k-mesh, these sums have 0.25 states per eV and atom at the Fermi level.", "The remaining notes are on the crystal's structure and ground state.", "The crystal lies 27 meV per atom above another structure of this formula, a measured one (COD 1523504) in space group P6_3/mmc."]}, "run_times": {"this_property": ["r²SCAN single point with band energies, 3 runs (4 atoms, 686 k-points): from 7 s (bands at 55 k-points) to 15 s (bands at 320 k-points) on 4 vCPUs (Intel Xeon), summing to 37 s.", "BoltzTraP2, band interpolation and Boltzmann transport, 2 runs (4 atoms, 5 bands): 9 s (55 irreducible k-points) and 9 s (140 irreducible k-points) on 4 vCPUs (AMD EPYC).", "Together these used 3.7 vCPU-minutes."]}}